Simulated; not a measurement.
{"formula": "Na4In3NpS8", "space_group": "R-3m", "property": "band gap", "method": {"name": "HSE06, without phonons or spin–orbit coupling", "program": "dft", "known_error": "We have no test on such magnets, and in our tests on four magnetic dioxides of actinides HSE06 missed the measured gap by 0.3 eV on average."}, "notes": ["Whether the gap is direct is left open, since the calculated cell is nearly 4 copies of a smaller one, whose bands it folds together.", "HSE06 with spin–orbit coupling isn't set up here for magnets.", "Spin–orbit coupling, which is left out, splits a partly filled f shell, and may change this gap markedly.", "The remaining notes are on the crystal's structure and ground state.", "A partly filled 5f shell has several states in r²SCAN, and a calculation can end in one that is up to 0.1 eV per atom above the lowest, with another gap and another ranking of the magnetic orders.", "The ground state's moments on neptunium are the spins alone, without the orbital moments that spin–orbit coupling brings. The real moments on neptunium, and their order, may be quite different, or they may vanish.", "r²SCAN puts the filled 5f levels of neptunium too high and the empty ones too low, so the real gap may be much wider than r²SCAN's.", "r²SCAN can choose the wrong magnetic order, or give one to a crystal that really has none."], "caution": "Some of these results are doubtful; see the notes after them.", "values": {"band_gap_eV": 1.09, "gap_type": null, "least_direct_gap_eV": null, "band_gap_with_spin_orbit_eV": null}, "structure": {"cell": {"a": 7.77, "c": 20.071}, "sites": [["Na", "3a", 0, 0, 0], ["Na", "9e", 0.5, 0, 0], ["In", "9d", 0.5, 0, 0.5], ["Np", "3b", 0, 0, 0.5], ["S", "6c", 0, 0, 0.238], ["S", "18h", 0.1598, 0.8402, 0.0902]], "relaxed_in": "r²SCAN", "starting_structure": "a calculated one from the Alexandria database"}, "ground_state": {"method": "r²SCAN", "program": "dft", "energy_above_hull_meV_per_atom": 35, "band_gap_eV": 0.08, "band_gap_with_spin_orbit_eV": 0.0, "magnetic_order": "ferromagnetic", "kind_of_order_is_decided_in_this_method": false}, "notes_on_the_results": {"notes": ["HSE06's state is the lower of two that were found with the d or f orbitals filled differently, by 3 meV per atom.", "The remaining notes are on the crystal's structure and ground state.", "The magnetic order is undecided, since the lowest states are too close to rank with confidence. The spins lie 7.8 Å or more apart and hardly couple, so they would be paramagnetic at all but the lowest temperatures."]}, "run_times": {"this_property": ["HSE06 single point with band energies, 2 runs (16 atoms, 25 k-points, bands at 3 k-points, spin-polarised): 2.0 to 3.2 min each on 16 vCPUs (Intel Xeon).", "PBEsol+U single point, 2 runs (16 atoms, 2×2×2 k-mesh, spin-polarised): 19 to 25 s each on 4 vCPUs (Intel Xeon).", "PBEsol+U search for the lowest filling of the orbitals (16 atoms, 2×2×2 k-mesh, spin-polarised, light settings): 94 s on 4 vCPUs (Intel Xeon).", "Together these used 92 vCPU-minutes."]}}